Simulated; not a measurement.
{"formula": "C18H18S4", "space_group": "P2_1/c", "property": "band gap", "method": {"name": "HSE06, without phonons or spin–orbit coupling, but for the values that name the coupling", "program": "dft", "known_error": ""}, "structure": {"cell": {"a": 10.987, "b": 7.035, "c": 12.527, "beta": 123.9}, "sites": [["C", "4e", 0.0108, 0.0482, 0.3517], ["C", "4e", 0.0486, 0.5521, 0.0638], ["C", "4e", 0.2387, 0.1469, 0.3257], ["C", "4e", 0.3244, 0.6559, 0.5173], ["C", "4e", 0.3696, 0.6986, 0.436], ["C", "4e", 0.3891, 0.2163, 0.3803], ["C", "4e", 0.4224, 0.6767, 0.6496], ["C", "4e", 0.4358, 0.2397, 0.7994], ["C", "4e", 0.4892, 0.2374, 0.5135], ["H", "4e", 0.0317, 0.5972, 0.8349], ["H", "4e", 0.0652, 0.6991, 0.0459], ["H", "4e", 0.0648, 0.6138, 0.2418], ["H", "4e", 0.1572, 0.4857, 0.1193], ["H", "4e", 0.2139, 0.6053, 0.4785], ["H", "4e", 0.2946, 0.6845, 0.3327], ["H", "4e", 0.3586, 0.2562, 0.6965], ["H", "4e", 0.3866, 0.6407, 0.7121], ["H", "4e", 0.457, 0.1985, 0.578], ["S", "4e", 0.1343, 0.0528, 0.1802], ["S", "4e", 0.1817, 0.1765, 0.4285]], "relaxed_in": "r²SCAN+rVV10", "starting_structure": "a measured one from the Crystallography Open Database"}, "values": {"band_gap_eV": 2.92, "gap_type": "direct", "valence_top_at": "Γ", "conduction_bottom_at": "Γ", "least_direct_gap_eV": 2.92, "band_gap_with_spin_orbit_eV": 2.92}, "ground_state": {"method": "r²SCAN+rVV10", "program": "dft", "energy_above_hull_meV_per_atom": 139, "band_gap_eV": 2.1, "magnetic_order": "none"}, "notes_on_the_results": {"notes": ["Spin–orbit coupling doesn't change the gap in r²SCAN on this structure, and so is taken not to change HSE06's."]}, "run_times": {"this_property": ["HSE06 single point with band energies (80 atoms, 12 k-points, bands at 7 k-points): 64 s on 32 vCPUs (Intel Xeon).", "r²SCAN single point, 2 runs (80 atoms): 19 s (18 k-points) and 25 s (54 k-points) on 16 vCPUs (Intel Xeon).", "r²SCAN single point with band energies, 2 runs (80 atoms, 18 k-points): 44 s (bands at 24 k-points) and 50 s (bands at 59 k-points) on 16 vCPUs (Intel Xeon).", "r²SCAN+SOC single point with band energies (80 atoms, 18 k-points, with a search for the band edges over many further k-points): 53 s on 16 vCPUs (Intel Xeon).", "Together these used 85 vCPU-minutes.", "Of these, the runs added for a study of the band edges with spin–orbit coupling (methods run: r²SCAN, r²SCAN+SOC) used 51 vCPU-minutes.", "A calculation may also rest on runs that weren't added for it."]}}